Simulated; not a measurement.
{"reaction": "TiEt(NMe2)3 → Ti(NMe2)3 + Et", "what": "Loss of Et from tris(dimethylamido)(ethyl)titanium as a radical, in the gas", "ligands": {"Et": "ethyl", "NMe2": "dimethylamido"}, "about": "Each species is calculated as one uncharged molecule in vacuum, in its lowest form found, whatever its form in a real solid, liquid or vapour. Molecules are chosen to fill series, and some have never been made.", "series": ["Loss of Et from MEt(NMe2)3 as a radical, in the gas", "Loss of X from Ti(NMe2)3X as a radical, in the gas", "Loss of Et from TiEtZ3 as a radical, in the gas"], "method": {"program": "The DFT code, in Gaussian basis sets, with all electrons and scalar relativity (X2C).", "structures": "Shapes, conformers and spins were searched with the learned potential OrbMol-v2. The lowest few of each spin were then relaxed in PBE0-D3(BJ), which also gave the harmonic vibrations. That used x2c-TZVPPall on C and H, and the energies' basis on other atoms.", "energies": "Single points on those structures, each with a search for lower electronic states, in x2c-TZVPPall (quadruple zeta from K on) with added diffuse functions, and with no counterpoise correction. Open shells are unrestricted, and so is a singlet where that lowers it. Each species has the spin that is lowest in ωB97M-V, which is the main method. ωB97M(2) is a double hybrid. Its second-order term can fail badly for a partly filled d shell, above all in the first row.", "CCSD(T)": "On restricted Hartree–Fock orbitals, in x2c-TZVPPall, plus MP2's change on going to x2c-QZVPPall with added diffuse functions. Hf to Hg instead have cc-pwCVTZ-PP and cc-pwCVQZ-PP, with core potentials. The valence is correlated, with any shells just under it, and the rest is frozen. It isn't extrapolated to a complete basis.", "thermal_terms": "An ideal gas at 1 bar, of rigid rotors with PBE0-D3(BJ)'s unscaled harmonic vibrations. The entropy of modes under about 100 cm⁻¹ is damped by Grimme's formula. Only one conformer counts, so entropies and free energies of floppy molecules are rough. All the methods share these terms, and the spin–orbit shift.", "charges_and_bond_orders": "Intrinsic charges and spin populations come from the DFT code's own form of intrinsic atomic orbitals, and bond orders are Wiberg–Mayer indices in similar orbitals.", "spin_orbit_coupling": "Only degenerate radicals' first-order lowering is counted, from their PBE0 orbitals, or for a free atom from the DFT code's built-in PBE atom."}, "check_against_measurements": "On 30 measured transition metals' bond enthalpies (nearly all to F, Cl or methyl, and none of them to Zr or Hf), ωB97M-V is off by a mean of 18 kJ/mol (4.8%), and passes the marks that were set beforehand. Its changes between like molecules are 23% off, and 47 of the 49 clear ones have the right sign. The other methods' mean errors are PBE0-D3(BJ) 3.7%, r²SCAN-D4 6.2%, ωB97M(2) 5.3%, CCSD(T) 3.8% on 25. CCSD(T)'s leaves out 1 case with a free Cu atom or opposed spins, withheld by a rule made after this check showed that such values can be far off.", "check_of_the_search": "Of 139 random reactions that were searched again, with 2.5 times the effort and other random starts, 0 of 263 species and 2 of 32 saddles came out over 4 kJ/mol lower. The largest fall in a barrier was 41 kJ/mol (13%). The reaction enthalpies moved by a mean of 0.1 kJ/mol (0.04%). That leaves out 1 whose repeat hadn't ended.", "products_less_reactants": {"enthalpy_at_298_K_kJ_per_mol": {"ωB97M-V": 241.9, "PBE0-D3(BJ)": 238.8, "r²SCAN-D4": 241.6, "ωB97M(2)": 259.8, "CCSD(T)": 265.2}, "agreement": "The 5 values agree on its sign. They span 26 kJ/mol, or 11% of ωB97M-V's.", "its_parts_kJ_per_mol": {"ωB97M-V electronic energy": 252.2, "spin–orbit shift": 0.0, "PBE0-D3(BJ) zero-point energy": -13.7, "heating to 298 K": 3.4}, "PBE0-D3(BJ)_entropy_at_298_K_J_per_mol_K": 185, "ωB97M-V_Gibbs_energy_at_1_bar_kJ_per_mol": {"298 K": 187, "500 K": 149, "700 K": 112}, "D3(BJ)_dispersion's_part_of_PBE0's_value_kJ_per_mol": 21.0}, "the_broken_bond_in_PBE0-D3(BJ)": {"ligand": "Et", "distances_Å": {"Ti–C": 2.112}, "bond_order": 0.77, "relaxed_force_constant_N_per_m": 172, "ligand's_intrinsic_charge_e": -0.42, "ligand's_Bader_charge_e": -0.53, "electronic_energy_to_part_the_unrelaxed_fragments_kJ_per_mol": 306, "their_relaxation_afterwards_kJ_per_mol": {"the rest": -19, "the ligand": -37}}, "ceilings_on_the_rate": {"method": "A rough ceiling, as no path was searched: the equilibrium constant, times the rate at which the two products would rejoin if every collision of hard spheres 5 Å across did so, and at most kT/h. A barrier to rejoining, a change of spin or the need to line up makes the real rate lower, perhaps by powers of ten. It's the forward rate alone, in the high-pressure limit, so a small molecule at a reactor's pressure can be far slower, and a surface far faster. The rates aren't checked against measurements, and an error of 10 kJ/mol changes one 8-fold at 300 °C. The methods share their entropies, whose error can be tenfold too, and isn't in the spread.", "200 °C": {"log10_of_the_rate_per_s": {"ωB97M-V": -7.1, "PBE0-D3(BJ)": -6.8, "r²SCAN-D4": -7.1, "ωB97M(2)": -9.1, "CCSD(T)": -9.7}, "spread_across_methods_in_powers_of_ten": 2.9, "in_ωB97M-V": {"set_by": "the products' parting", "ΔH_kJ_per_mol": 241, "log10_of_the_prefactor_of_exp(−ΔH/RT)_per_s": 19.5}}, "300 °C": {"log10_of_the_rate_per_s": {"ωB97M-V": -2.5, "PBE0-D3(BJ)": -2.2, "r²SCAN-D4": -2.5, "ωB97M(2)": -4.1, "CCSD(T)": -4.6}, "spread_across_methods_in_powers_of_ten": 2.4, "in_ωB97M-V": {"set_by": "the products' parting", "ΔH_kJ_per_mol": 240, "log10_of_the_prefactor_of_exp(−ΔH/RT)_per_s": 19.4}}, "400 °C": {"log10_of_the_rate_per_s": {"ωB97M-V": 0.7, "PBE0-D3(BJ)": 1.0, "r²SCAN-D4": 0.8, "ωB97M(2)": -0.6, "CCSD(T)": -1.1}, "spread_across_methods_in_powers_of_ten": 2.0, "in_ωB97M-V": {"set_by": "the products' parting", "ΔH_kJ_per_mol": 239, "log10_of_the_prefactor_of_exp(−ΔH/RT)_per_s": 19.3}}}, "species": [{"species": "TiEt(NMe2)3", "name": "tris(dimethylamido)(ethyl)titanium", "formula": "C8H23N3Ti", "spin": "singlet", "starts_relaxed": {"by the learned potential": 32, "by DFT, until clearly higher": 1}, "in_PBE0-D3(BJ)": {"bonds_to_the_centre": [{"ligand": "Et", "count": 1, "distances_Å": {"Ti–C": 2.112}, "bond_order": 0.77, "relaxed_force_constant_N_per_m": 172, "ligand's_intrinsic_charge_e": -0.42}, {"ligand": "NMe2", "count": 3, "distances_Å": {"Ti–N": 1.889}, "bond_order": 1.0, "relaxed_force_constant_N_per_m": 314, "ligand's_intrinsic_charge_e": -0.3}], "angles_degrees": {"C–Ti–N": [106, 107, 109], "N–Ti–N": [112]}, "centre's_charge_e": {"intrinsic": 1.31, "Bader": 2.05}, "dipole_moment_D": 1.25, "highest_filled_level_eV": -6.04, "orbital_gap_eV": 5.62, "zero_point_energy_kJ_per_mol": 810.4, "entropy_at_298_K_J_per_mol_K": 588, "strongest_harmonic_infrared_bands_[cm⁻¹,km/mol]": [[616, 181], [990, 400], [1298, 167], [2972, 641], [3010, 318]], "atoms_Å": "Ti 0.000 0.000 0.000; C 0.649 3.047 -0.119; C -0.405 2.014 -0.492; H 0.896 3.004 0.947; H 0.331 4.075 -0.329; H 1.580 2.889 -0.669; H -0.622 2.060 -1.568; H -1.355 2.241 0.012; C -1.733 -0.887 -2.046; N -1.482 -0.987 -0.631; C -2.464 -1.770 0.065; H -0.964 -0.283 -2.538; H -1.733 -1.875 -2.530; H -2.702 -0.413 -2.257; H -2.233 -1.816 1.130; H -2.497 -2.801 -0.314; H -3.474 -1.350 -0.048; C 2.799 0.178 -0.456; N 1.605 -0.527 -0.849; C 1.847 -1.515 -1.864; H 2.580 0.918 0.320; H 3.253 0.716 -1.300; H 3.559 -0.507 -0.053; H 2.257 -1.065 -2.780; H 0.922 -2.032 -2.125; H 2.568 -2.272 -1.523; C -1.004 0.407 2.618; N 0.139 -0.075 1.884; C 1.225 -0.475 2.734; H -1.812 0.696 1.939; H -0.757 1.289 3.224; H -1.404 -0.361 3.296; H 0.924 -1.281 3.418; H 1.584 0.359 3.355; H 2.064 -0.840 2.140"}}, {"species": "Ti(NMe2)3", "name": "tris(dimethylamido)titanium", "formula": "C6H18N3Ti", "spin": "doublet", "⟨S²⟩_in_ωB97M-V": 0.754, "starts_relaxed": {"by the learned potential": 32, "by DFT, until clearly higher": 1}, "in_PBE0-D3(BJ)": {"bonds_to_the_centre": [{"ligand": "NMe2", "count": 3, "distances_Å": {"Ti–N": 1.912}, "bond_order": 0.94, "relaxed_force_constant_N_per_m": 294, "ligand's_intrinsic_charge_e": -0.37}], "angles_degrees": {"N–Ti–N": [120]}, "centre's_charge_e": {"intrinsic": 1.12, "Bader": 1.73}, "centre's_intrinsic_spin_population": 1.11, "dipole_moment_D": 0.0, "highest_filled_level_eV": -4.65, "orbital_gap_eV": 4.0, "zero_point_energy_kJ_per_mol": 640.9, "entropy_at_298_K_J_per_mol_K": 517, "strongest_harmonic_infrared_bands_[cm⁻¹,km/mol]": [[599, 210], [991, 456], [1292, 172], [2966, 762], [3002, 274]], "atoms_Å": "Ti 0.000 0.000 0.000; C 2.470 1.646 0.042; N 1.031 1.610 0.056; C 0.455 2.928 0.118; H 2.889 0.636 0.031; H 2.859 2.181 -0.837; H 2.869 2.151 0.934; H 0.750 3.463 1.033; H -0.637 2.882 0.096; H 0.770 3.545 -0.736; C -2.789 -0.985 0.243; N -1.807 -0.005 0.630; C -2.342 0.972 1.542; H -2.372 -1.697 -0.473; H -3.659 -0.514 -0.237; H -3.162 -1.555 1.107; H -2.731 0.500 2.455; H -1.574 1.685 1.849; H -3.170 1.542 1.092; C 1.922 -1.640 -1.560; N 0.781 -1.607 -0.683; C 0.298 -2.927 -0.370; H 1.687 -2.147 -2.507; H 2.773 -2.170 -1.108; H 2.254 -0.629 -1.811; H -0.545 -2.882 0.324; H -0.036 -3.466 -1.269; H 1.077 -3.539 0.106"}}, {"species": "Et", "name": "ethyl radical", "formula": "C2H5", "smiles": "[CH2]C", "spin": "doublet", "⟨S²⟩_in_ωB97M-V": 0.753}], "run_times": ["search over shapes, conformers and spins, with the learned potential OrbMol-v2, 3 runs (7 to 35 atoms): 14 to 570 s each on 4 vCPUs (AMD EPYC, Intel Xeon).", "PBE0-D3(BJ) relaxations and vibrations, in the DFT code, 2 runs (28 to 35 atoms): 239 to 406 s each on 16 vCPUs (AMD EPYC).", "single points in four functionals, with PBE0's charges and bond orders, in the DFT code, 2 runs (28 to 35 atoms): 211 to 265 s each on 16 vCPUs (AMD EPYC).", "PBE0-D3(BJ) relaxations and vibrations, in the DFT code (7 atoms): 20 s on 4 vCPUs (AMD EPYC).", "single points in four functionals, with PBE0's charges and bond orders, in the DFT code (7 atoms): 19 s on 4 vCPUs (AMD EPYC).", "CCSD(T) in a triple-zeta basis, and MP2 in a quadruple-zeta one, in the DFT code, 2 runs (28 to 35 atoms): 70 to 116 s each on one H200.", "CCSD(T) in a triple-zeta basis, and MP2 in a quadruple-zeta one, in the DFT code (7 atoms): 9 s on 4 vCPUs (AMD EPYC).", "PBE0-D3(BJ) single points of the two unrelaxed fragments, in the DFT code (28 atoms): 38 s on 8 vCPUs (AMD EPYC)."]}